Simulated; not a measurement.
{"formula": "TiPd4Zn2Sn", "space_group": "P4/mmm", "property": "Mössbauer parameters", "of": {"nucleus": "119Sn"}, "method": {"name": "r²SCAN", "program": "dft", "known_error": "In our tests its isomer shifts missed 27 measured ones by 0.12 mm/s on average, and its splittings were typically a quarter off, and too large for tin(II)."}, "notes": ["The parameters are for atoms at rest. Velocities are for the γ ray of 23.87 keV. The splitting has the sign of eQVzz, for the excited level's tabulated quadrupole moment Q of −132 mb (Stone, IAEA, INDC(NDS)-0833, 2021).", "The isomer shift is against CaSnO₃ or SnO₂, from the density at the nucleus by a straight line that is fitted to the measured shifts of 27 sites. How well it ranks similar crystals hasn't been tested.", "Spin–orbit coupling is left out, which can move the gradients at and beside Sn. In our tests it moved some heavy elements' by next to nothing, and Bi's in Bi₂Se₃ by over half."], "values": {"sites": {"Sn": {"isomer_shift_mm_per_s": 1.44, "quadrupole_splitting_mm_per_s": -0.07, "Vzz_1e21_V_per_m2": 0.86, "asymmetry": 0, "Vzz_axis": "along c"}}}, "structure": {"cell": {"a": 4.409, "c": 6.314}, "sites": [["Ti", "1a", 0, 0, 0], ["Pd", "4i", 0, 0.5, 0.2415], ["Zn", "1b", 0, 0, 0.5], ["Zn", "1c", 0.5, 0.5, 0], ["Sn", "1d", 0.5, 0.5, 0.5]], "relaxed_in": "r²SCAN", "starting_structure": "a calculated one from the Open Quantum Materials Database"}, "ground_state": {"method": "r²SCAN", "program": "dft", "energy_above_hull_meV_per_atom": 101, "magnetic_order": "none"}, "notes_on_the_results": {"notes": ["At Sn, a coarser mesh of k-points changes the quadrupole splitting by 0.01 mm/s.", "By Löwdin's projections, Sn's valence shell holds 1.41 s and 3.16 p electrons, of which the p orbital along the axis of Vzz holds 1.02 electrons, and the two across it 1.07 each on average. These counts move charge from anions to cations, so they compare only between sites with like neighbours, and to about 0.03 electron. In our tests an imbalance of under 0.2 electron followed the gradient poorly. In a few test crystals an s electron was worth about +3.6 mm/s of shift, and a p electron −0.4."]}, "run_times": {"this_property": ["r²SCAN single point with electric field gradients (8 atoms, 3,042 k-points): 25 s on 16 vCPUs (Intel Xeon).", "r²SCAN single point with electric field gradients (8 atoms, 1,400 k-points): 61 s on 4 vCPUs (Intel Xeon).", "r²SCAN single point (8 atoms, 720 k-points): 51 s on 4 vCPUs (Intel Xeon).", "Together these used 14 vCPU-minutes."]}}